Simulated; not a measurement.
{"formula": "PdF2", "space_group": "P4_2/mnm", "property": "vacancy", "of": {"defect": "Pd vacancy", "charge": 0}, "method": {"name": "r²SCAN supercell, relaxed in a fixed cell", "program": "dft", "known_error": "In 25 pure metals the vacancy's energy was 0.3 eV from the measured one on average and up to 1.1 eV off, and five vacancies other than O's in compounds with a gap were 0.2 to 1.1 eV too low; no alloy or metallic compound was checked, and of magnetic compounds only two oxides, whose O vacancies were 0.3 and 0.9 eV too high."}, "notes": ["It is in an antiferromagnetic supercell of 72 atoms that repeats every 10.0 Å.", "In the compound the chemical potential of Pd is at most its element's, and wherever it is lower, the vacancy costs less by as much.", "Only the neutral defect was calculated, though in a crystal with a gap a charged one may cost less.", "The remaining notes are on the crystal's structure and ground state.", "r²SCAN can choose the wrong magnetic order, or give one to a crystal that really has none."], "caution": "Some of these results are doubtful; see the notes after them.", "structure": {"cell": {"a": 5.017, "c": 3.348}, "sites": [["Pd", "2a", 0, 0, 0], ["F", "4f", 0.303, 0.303, 0]], "relaxed_in": "r²SCAN", "starting_structure": "a measured one from the Crystallography Open Database"}, "values": {"formation_energy_with_its_atom_put_in_its_element_eV": 2.16, "the_same_with_no_atom_moved_eV": 3.27, "element_as": "fcc Pd (space group Fm-3m, ferromagnetic in r²SCAN, unlike the real metal; the moments lower that metal by about 10 meV per Pd atom)", "change_of_net_moment_muB": 2.0}, "ground_state": {"method": "r²SCAN", "program": "dft", "energy_above_hull_meV_per_atom": 0, "magnetic_order": "antiferromagnetic"}, "notes_on_the_results": {"notes": ["Relaxing moves the nearest atoms: 6 F by 0.17 Å outwards.", "The crystal's gap in r²SCAN is 1.45 eV, and the vacancy leaves 1.0 empty states in it, about 0.5 eV above the valence band, and 1.0 empty states about 0.2 eV above the valence band.", "Many real oxides, nitrides and halides trap a hole on one or two anions beside a cation's vacancy, and a functional without exact exchange tends to spread it. So such a vacancy's empty levels may lie much deeper in the gap, and nothing here shows that it is a shallow acceptor.", "A learned potential (PET-OMat) gave DFT its first guess, and found no other low minimum by pushing the atoms around this vacancy. Three further starting structures for DFT had a new bond between two of the vacancy's anions. Those gave no clearly lower form.", "The remaining notes are on the crystal's structure and ground state.", "Without a U, the gap in r²SCAN of a compound with moments on an open d shell can be several times too narrow."]}, "run_times": {"this_property": ["The learned potential PET-OMat, relaxations of a supercell with a vacancy (71 atoms, 1 defect position): 51 s on 16 vCPUs (AMD EPYC).", "r²SCAN relaxation in a fixed cell, 5 runs (8 k-points, spin-polarised): from 30 s (72 atoms, 4 steps) to 1.8 min (71 atoms, 9 steps) on 16 vCPUs, summing to 6.0 min.", "r²SCAN single point, 6 runs (71 atoms, spin-polarised): from 28 s to 54 s (both of those: 8 k-points) on 16 vCPUs (Intel Xeon), summing to 4.2 min.", "r²SCAN single point, 2 runs (6 atoms, spin-polarised): 9 s (96 k-points) and 15 s (324 k-points) on 4 vCPUs (Intel Xeon).", "Together these used 3.0 vCPU-hours.", "Its runs, timed or not, include those on the perfect crystal, but not any shared ones behind its element's energy."]}}